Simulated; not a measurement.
{"formula": "ScV0.5As0.5O4", "space_group": "I4_1/amd", "property": "random alloy", "of": {"alloy": "ScV1-xAsxO4", "x": 0.5}, "method": {"name": "r²SCAN on a special quasirandom cell of 96 atoms, at 0 K and without the entropy of mixing; the gap is HSE06's without spin–orbit coupling, self-consistent on one k-point, plus what a dense mesh adds in the end members, and with degenerate band edges averaged", "program": "The DFT code, and icet 4.0 for the arrangement", "known_error": "In our tests on 35 oxides of early transition metals to which it gave over 4 eV, HSE06's gap was always wider than the measured one, mostly an edge of absorption, by 1.0 eV on average; in 15 alloys, mostly of tetrahedral semiconductors, its bowing was 0.2 eV off on average."}, "notes": ["In our tests two codes' mixing energies differed by up to 1.3 meV per atom, which here would be 0.03 eV in the interaction parameter.", "The distances are means over each shared site's 4 nearest atoms."], "structure": {"origin_choice": 2, "cell": {"a": 6.751, "c": 6.12}, "sites": [["Sc", "4a", 0, 0.75, 0.125], [{"V": 0.5, "As": 0.5}, "4b", 0, 0.25, 0.375], ["O", "16h", 0, 0.0602, 0.1944]], "relaxed_in": "r²SCAN", "starting_structure": "one between the relaxed ScVO4 and ScAsO4, both begun in the structure of ScVO4, which is a measured one from the Crystallography Open Database"}, "values": {"band_gap_eV": 4.75, "band_gap_with_spin_orbit_eV": 4.75, "gap_type": "direct", "valence_top_at": "Γ", "conduction_bottom_at": "Γ", "bowing_at_this_x_eV": 1.33, "end_members_gaps_in_this_structure_eV": {"ScVO4": 4.16, "ScAsO4": 6.0}, "mixing_energy_meV_per_atom": -0.3, "interaction_parameter_eV_per_shared_site": -0.008, "formation_energy_eV_per_atom": -2.805, "density_g_per_cm3": 4.09, "volume_Å3_per_atom": 11.62, "volume_above_vegards_law_percent": 0.0, "mean_nearest_neighbour_distances_Å": {"V–O": 1.7, "As–O": 1.68}}, "ground_state": {"method": "r²SCAN", "program": "dft", "energy_above_hull_meV_per_atom": 0}, "notes_on_the_results": {"notes": ["The structure is the supercell's average, in ScVO4's symmetry, and the atoms lie up to 0.05 Å from its sites. A learned potential took the relaxation's first steps, and DFT finished it.", "The formation energy is relative to hcp Sc (ferromagnetic in r²SCAN, unlike the real metal; the moments lower that metal by about 40 meV per Sc atom), black As (not its usual form), bcc V and O₂ molecules."]}, "run_times": {"this_property": ["r²SCAN single point, 3 runs (12 atoms): from 6 s (4×4×4 k-mesh, spin-polarised) to 9 s (256 k-points) on 4 vCPUs, summing to 21 s.", "r²SCAN relaxation (12 atoms, 4×4×4 k-mesh, 6 steps): 10 s on 4 vCPUs (Intel Xeon Platinum 8259CL).", "r²SCAN single point with band energies, 2 runs (12 atoms, 4×4×4 k-mesh): 7 s (bands at 50 k-points) and 10 s (bands at 3 k-points) on 4 vCPUs.", "The learned potential PET-MAD, first guess at the structure, which DFT may not use (12 atoms): 7 s on 4 vCPUs (AMD EPYC).", "r²SCAN single point, 4 runs (12 atoms): from 7 s (72 k-points, spin-polarised) to 10 s (256 k-points) on 4 vCPUs (Intel Xeon), summing to 34 s.", "r²SCAN relaxation, 3 runs (12 atoms): from 3 s (45 k-points, 2 steps) to 10 s (4×4×4 k-mesh, 6 steps) on 4 vCPUs (Intel Xeon), summing to 19 s.", "r²SCAN relaxation (96 atoms, 2×2×2 k-mesh, 4 steps): 50 s on 16 vCPUs (Intel Xeon).", "r²SCAN single point with band energies, 4 runs (12 atoms): from 3 s (4×4×4 k-mesh, bands at 3 k-points) to 6 s (2×2×2 k-mesh, bands at 3 k-points) on 4 vCPUs (Intel Xeon), summing to 20 s.", "r²SCAN single point with band energies (96 atoms, 1 k-point, bands at 2 k-points): 11 s on 16 vCPUs (Intel Xeon).", "The learned potential PET-MAD, relaxations of the shaken end members, with the choice of their supercell (96 atoms): 44 s on 4 vCPUs (AMD EPYC).", "HSE06 single point with band energies, 4 runs (12 atoms, bands at 3 k-points): from 9 s (32 k-points) to 15 s (2×2×2 k-mesh) on 16 vCPUs (Intel Xeon), summing to 47 s.", "icet and the learned potential PET-MAD, search for a special quasirandom structure, and its relaxation to start DFT from (96 atoms): 29 s on 4 vCPUs (AMD EPYC).", "r²SCAN+SOC single point with band energies, 2 runs (12 atoms, 2×2×2 k-mesh, bands at 3 k-points): 10 to 11 s each on 4 vCPUs (Intel Xeon).", "HSE06 single point with unfolded bands (96 atoms, 1 k-point, bands at 2 k-points): 10 min on 16 vCPUs (Intel Xeon).", "Together these used 3.4 vCPU-hours.", "Its runs, timed or not, include those on its pure end members."]}}